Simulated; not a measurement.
{"formula": "PtCd", "space_group": "P4/mmm", "property": "optical response and colour of a metal", "method": {"name": "r²SCAN", "program": "dft", "known_error": "In our tests on 21 metals, its reflectance near 633 nm missed the measured one by 4 percentage points in the median, but by 19 to 28 in copper, TiN and AuAl₂, and in an earlier test by 38 in VN."}, "notes": ["The spectrum is that of independent particles, without local fields or spin–orbit coupling. The free electrons' damping isn't calculated, but taken as 0.1 eV. The transitions between bands are smeared by 0.1 eV, and their lifetimes, which would smooth peaks and dips, are left out.", "A reflectance is a flat surface's at normal incidence, and the colour is that of its mirror reflection in daylight. They and ε are means over polarisations. The film is free-standing and has that mean ε, and the sunlight is AM1.5G. The sphere is far smaller than the wavelength, and a value for a range is a mean over photon energy.", "The lowest plasmon is taken as the first energy at which ε₁ rises through zero with an ε₂ under 2, or under 5 if that zero is sharp."], "structure": {"cell": {"a": 2.978, "c": 3.838}, "sites": [["Pt", "1a", 0, 0, 0], ["Cd", "1d", 0.5, 0.5, 0.5]], "relaxed_in": "r²SCAN", "starting_structure": "a calculated one from the Materials Project"}, "values": {"unscreened_plasma_energy_of_free_electrons_eV": 7.26, "least_unscreened_plasma_energy_over_polarisations_eV": 6.73, "polarisation_of_plasmon_and_onset": "along c", "lowest_plasmon_eV": null, "interband_onset_eV": null, "reflectance_percent": {"450 nm": 50, "550 nm": 56, "633 nm": 60, "650 nm": 60}, "permittivity_at_633_nm": {"ε1": -5.9, "ε2": 15}, "interband_ε2": {"0.5 eV": 7.5, "0.75 eV": 7.3, "1 eV": 10, "1.25 eV": 15, "1.5 eV": 15, "2 eV": 14, "3 eV": 10, "5 eV": 6.7}, "plasmonic_quality_−ε1/ε2_at_633_nm": 0.39, "colour_CIELAB": {"L*": 80, "a*": 1, "b*": 6, "C*": 6}, "sunlight_absorbed_by_an_opaque_piece_percent": 35, "daylight_through_a_10_nm_film_percent": 31, "width_of_hyperbolic_range_eV": 0.0, "absorption_of_a_small_sphere_in_water_um2_per_um3": {"400 to 700 nm": 21, "700 to 1350 nm": 6.0}, "mean_interband_ε2_from_800_to_2500_nm": 11}, "ground_state": {"method": "r²SCAN", "program": "dft", "energy_above_hull_meV_per_atom": 0, "magnetic_order": "none"}, "notes_on_the_results": {"notes": ["The free electrons' plasma energy is 7.26 eV (6.7 across c and 8.2 along c). The plasmon is given for light polarised along c, where the crystal conducts best. That polarisation's ε₁ first rises through zero at 4.23 eV, but with an ε₂ of 5.9 that is too damped to count as a plasmon. That polarisation has no plasmon up to 24 eV.", "Up to 8 eV, the mean ε₂ of the transitions between bands has a local peak of 16 at 1.4 eV. For light polarised along c, the ε₂ of the transitions between bands is already over 1 at 0.3 eV, the lowest energy that is looked at, so no onset is given.", "At 633 nm, by axis, ε is −3.6 + 17i across c and −11 + 12i along c. Depending on the polarisation, it reflects 55% across c and 68% along c, a contrast of 13 points.", "The absorption of a small sphere of it in water has no strong, clear peak between 0.5 and 5 eV, but rises to 62 μm² per μm³ by 5 eV. The sphere's plasmon needs ε₁ near −3.5 and a small ε₂.", "From 7.27 eV to 7.65 eV, ε₁ is negative for one polarisation and positive for another, and that is the widest of several such stretches. But to count as hyperbolic it has to be larger in size than ε₂ in both, and no such range is 0.05 eV wide. Within that stretch it comes nearest at 7.44 eV, where ε is −0.37 + 3.5i across c and 0.22 + 3.9i along c."]}, "run_times": {"this_property": ["r²SCAN single point with independent-particle optics (2 atoms, 1,600 k-points, 16 empty bands): 4.1 min on 4 vCPUs (AMD EPYC)."]}}